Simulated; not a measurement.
{"formula": "MgHgS2", "space_group": "P3m1", "property": "point defect", "of": {"defect": "Al on Mg's site"}, "method": {"name": "HSE06 supercell at one k-point, with the atoms held where r²SCAN left them after a search in PBEsol, and corrected for its size", "program": "VASP 6.6.1, with our DFT code for the band gap and the permittivities, and pydefect 0.10.1 for the correction"}, "notes": ["Charges from +1 to −1 were calculated, in a supercell of 48 atoms whose images lie 10.6 Å apart. There, at one mean-value k-point, away from Γ, VASP relaxed eleven defect structures with PBEsol, and then, with r²SCAN, the best at each charge that the defect held. A relaxation stops, often at its first step in the second functional, once it is predicted to gain under 4 meV more in the first or 8 meV in the second, and that gain is counted. One that runs out of steps may have up to 50 meV left. The size correction (after Kumagai and Oba) uses a static permittivity of 10.0 to 12.1 by axis.", "Only the nearest neighbours are listed, so longer bonds may be left out.", "A shallow level's depth isn't the hybrid's own, since the model takes its mass and permittivity from the study in r²SCAN."], "caution": "Some of these results are doubtful; see the notes after them.", "structure": {"cell": {"a": 4.108, "c": 6.66}, "sites": [["Mg", "1a", 0, 0, 0], ["Hg", "1b", "1/3", "2/3", 0.4892], ["S", "1a", 0, 0, 0.6309], ["S", "1b", "1/3", "2/3", 0.105]], "relaxed_in": "r²SCAN", "starting_structure": "a calculated one from the Open Quantum Materials Database"}, "values": {"host_band_gap_eV": 1.73, "stable_charges": [1, 0], "transition_levels": [{"charges": "+1/0", "above_valence_band_eV": 1.71, "below_conduction_band_eV": 0.02, "kind": "shallow donor"}]}, "ground_state": {"method": "r²SCAN", "program": "our DFT code", "energy_above_hull_meV_per_atom": 40, "magnetic_order": "none"}, "notes_on_the_results": {"notes": ["VASP then ran HSE06 on two of the defect's structures and on the perfect cell, with the atoms held. Those are the states that were stable in r²SCAN or might become so, and the hybrid hasn't tested any other charge. The valence-band top is the perfect cell's highest level, moved by r²SCAN's step from its k-point to the true top, and the gap of 1.7 eV is HSE06's by our DFT code. These values leave out spin–orbit coupling, which narrows the ground state's gap by 0.03 eV.", "As the Fermi level rises through the gap, the defect's charge goes from +1 to 0. (+1/0) is shallow: no deeper state of its electron was found, and a hydrogen-like model with a calculated band mass of 0.16 free-electron masses binds it by roughly 0.017 eV. No negative state was found to be stable in the gap.", "Counting from the valence-band top, the study from r²SCAN's energies, in the same gap, has (+1/0) shallow, about 0.017 eV from the conduction-band bottom by a hydrogen-like model.", "At a charge of +1, it has 4 S at 2.28 to 2.31 Å, where Mg had 4 S at 2.47 Å.", "In HSE06 some of the charge is in a band at a charge of 0, so that state is left out.", "At a charge of −1 the extra electrons spread widely from each of the search's usual starting structures that settled in PBEsol, whose conduction band lies too low. So four distorted starting structures were relaxed again at a k-point where that band lies 0.64 eV higher. The lowest structure that kept those electrons localised was relaxed in r²SCAN at the usual k-point, and kept them there too.", "These further numbers aren't settled. A state at a charge of 0 isn't counted, since some of the charge is in a band. If it is counted, then by HSE06's own states, at +1 and 0, (+1/0) lies 0.70 eV inside the conduction band. The energy of so spread an electron depends on the cell. At its one k-point, the perfect crystal's lowest empty level lies 0.99 eV above the conduction-band bottom, and the electron gains up to 0.11 eV by exchange with itself.", "The remaining notes are on the crystal's structure and ground state.", "Another structure of this formula, one from Alexandria in space group Pna2_1, lies 5 meV per atom below the crystal.", "Without spin–orbit coupling, a narrow gap in r²SCAN of a compound of Sb, Te, Hg or Tl can be too wide as well as too narrow."], "on_the_method": {"known_error": "Twenty donors' levels were 0.13 eV from measured ones on average, but the eight deeper than 0.1 eV were 0.3 off and the worst 1.2."}}, "run_times": {"this_property": ["Our DFT code, r²SCAN single point (4 atoms, 144 k-points): 5 s on 4 vCPUs (Intel Xeon).", "Our DFT code, HSE06 single point (4 atoms, 196 k-points): 22 s on 16 vCPUs (Intel Xeon).", "Our DFT code, r²SCAN single point with band energies (4 atoms, 240 k-points, bands at 4 k-points): 5 s on 4 vCPUs (Intel Xeon).", "Our DFT code, r²SCAN DFPT Γ-point phonons, permittivity and Born charges with their ground state (4 atoms, 288 k-points, 1,125-point k-mesh for the density and further k-points of its own for the field's response): 25 s on 16 vCPUs (AMD EPYC).", "pydefect, finite-size charge corrections, 12 runs: 2 to 3 s each on 4 vCPUs, summing to 28 s.", "Its runs, timed or not, include those on the perfect crystal, and the semilocal search for the defect's structures."]}}